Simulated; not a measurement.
{"formula": "Ir2ZnB", "space_group": "P6_3/mmc", "property": "optical response and colour of a metal", "method": {"name": "r²SCAN", "program": "dft", "known_error": "In our tests on 21 metals, its reflectance near 633 nm missed the measured one by 4 percentage points in the median, but by 19 to 28 in copper, TiN and AuAl₂, and in an earlier test by 38 in VN."}, "notes": ["The spectrum is that of independent particles, without local fields or spin–orbit coupling. The free electrons' damping isn't calculated, but taken as 0.1 eV. The transitions between bands are smeared by 0.1 eV, and their lifetimes, which would smooth peaks and dips, are left out.", "A reflectance is a flat surface's at normal incidence, and the colour is that of its mirror reflection in daylight. They and ε are means over polarisations. The film is free-standing and has that mean ε, and the sunlight is AM1.5G. The sphere is far smaller than the wavelength, and a value for a range is a mean over photon energy. The dip is the lowest clear local minimum from 390 to 750 nm, and its place is only rough.", "The lowest plasmon is taken as the first energy at which ε₁ rises through zero with an ε₂ under 2, or under 5 if that zero is sharp. The strongest peak of energy loss can lie far higher. Over 8 eV ε₁ often grazes zero, so the plasmon can be many eV wide, and another zero could have counted. Its energy hasn't been tested against measurement."], "values": {"unscreened_plasma_energy_of_free_electrons_eV": 7.55, "least_unscreened_plasma_energy_over_polarisations_eV": 7.11, "polarisation_of_plasmon_and_onset": "along c", "lowest_plasmon_eV": 17.8, "interband_onset_eV": null, "reflectance_percent": {"450 nm": 54, "550 nm": 63, "633 nm": 57, "650 nm": 54}, "permittivity_at_633_nm": {"ε1": 0.06, "ε2": 25}, "dip_in_reflectance": {"wavelength_nm": 680, "reflectance_percent": 51}, "interband_ε2": {"0.5 eV": 40, "0.75 eV": 19, "1 eV": 18, "1.25 eV": 12, "1.5 eV": 8.7, "2 eV": 25, "3 eV": 9.0, "5 eV": 7.4}, "colour_CIELAB": {"L*": 83, "a*": -5, "b*": 7, "C*": 8}, "sunlight_absorbed_by_an_opaque_piece_percent": 33, "daylight_through_a_10_nm_film_percent": 22, "width_of_hyperbolic_range_eV": 0.0, "absorption_of_a_small_sphere_in_water_um2_per_um3": {"400 to 700 nm": 19, "700 to 1350 nm": 6.2}, "mean_interband_ε2_from_800_to_2500_nm": 17}, "structure": {"cell": {"a": 2.793, "c": 14.513}, "sites": [["Ir", "4f", "1/3", "2/3", 0.1492], ["Zn", "2a", 0, 0, 0], ["B", "2b", 0, 0, 0.25]], "relaxed_in": "r²SCAN", "starting_structure": "a calculated one from the Open Quantum Materials Database"}, "ground_state": {"method": "r²SCAN", "program": "dft", "energy_above_hull_meV_per_atom": 23, "magnetic_order": "none"}, "notes_on_the_results": {"notes": ["The free electrons' plasma energy is 7.55 eV (7.1 across c and 8.4 along c). The plasmon is given for light polarised along c, where the crystal conducts best. That polarisation's ε₁ first rises through zero at 4.52 eV, but with an ε₂ of 5.1 that is too damped to count as a plasmon. The lowest zero that is sharp, or has little loss, is the plasmon at 17.80 eV.", "Up to 8 eV, the mean ε₂ of the transitions between bands has a local peak of 25 at 2.0 eV. For light polarised along c, the ε₂ of the transitions between bands is already over 1 at 0.3 eV, the lowest energy that is looked at, so no onset is given. A clear window, in which it stays under 1 just above the plasmon, is looked for only where the plasmon lies under 5 eV.", "At 633 nm, by axis, ε is 0.97 + 25i across c and −1.8 + 23i along c.", "Between 0.5 and 5 eV, a small sphere of it in water absorbs with its most prominent peak at 3.52 eV, where its cross-section for each volume is 43 μm² per μm³ and ε is −3.3 + 6.5i for the polarisation that absorbs most. The sphere's plasmon needs ε₁ near −3.5 and a small ε₂.", "From 3.28 eV to 4.51 eV, ε₁ is negative for one polarisation and positive for another, and that is the widest of several such stretches. But to count as hyperbolic it has to be larger in size than ε₂ in both, and no such range is 0.05 eV wide. Within that stretch it comes nearest at 3.60 eV, where ε is 2.3 + 6.8i across c and −2.2 + 6.2i along c.", "The remaining notes are on the crystal's structure and ground state.", "Another structure of this formula, one from Alexandria in space group Cmcm, lies 17 meV per atom below the crystal."]}, "run_times": {"this_property": ["r²SCAN single point with independent-particle optics (8 atoms, 768 k-points, 104 bands, k·p interpolation between the k-points): 71 s on 4 vCPUs (AMD EPYC)."]}}